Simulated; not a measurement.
{"formula": "Na4RuN3", "space_group": "Cc", "property": "Mössbauer parameters", "of": {"nucleus": "99Ru"}, "method": {"name": "r²SCAN", "program": "dft", "known_error": "In our tests its isomer shifts missed 11 measured ones by 0.06 mm/s on average, of a range of 1.9."}, "notes": ["The parameters are for atoms at rest. Velocities are for the γ ray of 89.4 keV. The coupling is eQVzz, for the excited level's tabulated quadrupole moment Q of +231 mb (Stone, IAEA, INDC(NDS)-0833, 2021).", "The hyperfine field rests on the calculated magnetic order, leaves out its orbital and dipolar parts, which can be as large, and isn't given as a value. In our tests on two oxides, with parallel spins, it was 0.9 and 2.9 times the measured one.", "The isomer shift is against Ru metal, from the density at the nucleus by a straight line that is fitted to the measured shifts of 11 sites. Four of those are complex ions, which we calculated in salts of our own choice. We haven't compared this nucleus's calculated couplings with measured ones.", "The gradients are those of the magnetic state, whose order, uneven filling of the orbitals or slight distortion can give a site a gradient or an asymmetry that the structure's symmetry forbids.", "The gradient at Ru depends on how its open d shell is filled, which spin–orbit coupling, left out here, can change. In our tests on four salts of Fe with nearly degenerate d orbitals, the splittings were mostly 1.6 to 3 times too large.", "The remaining notes are on the crystal's structure and ground state.", "r²SCAN can choose the wrong magnetic order, or give one to a crystal that really has none."], "caution": "The crystal's structure or ground state is in some doubt; see the notes after the results.", "structure": {"cell": {"a": 10.839, "b": 5.959, "c": 8.662, "beta": 114.22}, "sites": [["Na", "4a", 0, 0.1526, 0], ["Na", "4a", 0.0783, 0.3087, 0.678], ["Na", "4a", 0.1921, 0.1678, 0.4074], ["Na", "4a", 0.279, 0.3274, 0.0711], ["Ru", "4a", 0.4074, 0.1541, 0.79], ["N", "4a", 0.0623, 0.4982, 0.9166], ["N", "4a", 0.2496, 0.0159, 0.6961], ["N", "4a", 0.4471, 0.4279, 0.7417]], "relaxed_in": "r²SCAN", "starting_structure": "a guess, made by putting other elements into another crystal's structure, and relaxing or resizing it with learned potentials"}, "values": {"sites": {"Ru": {"isomer_shift_mm_per_s": 0.76, "quadrupole_coupling_mm_per_s": -0.77, "Vzz_1e21_V_per_m2": -10.0, "asymmetry": 0.69, "Vzz_axis": "towards a neighbouring N", "contact_hyperfine_field_T": null}}}, "ground_state": {"method": "r²SCAN", "program": "dft", "energy_above_hull_meV_per_atom": 0, "magnetic_order": "antiferromagnetic"}, "notes_on_the_results": {"notes": ["At Ru the calculation gives a contact hyperfine field of size 8.8 T.", "By Löwdin's projections, Ru's d orbitals hold 6.60 electrons, and dxy + dx²−y² − (dxz + dyz)/2 − dz² is +0.04, with z along the axis of Vzz. These counts move charge from anions to cations, so they compare only between sites with like neighbours, and to about 0.03 electron. A positive imbalance makes Vzz more positive, but uneven p orbitals, which aren't counted, often outweigh it.", "The remaining notes are on the crystal's structure and ground state.", "Without a U, the gap in r²SCAN of a compound with moments on an open d shell can be several times too narrow.", "The ground state leaves out spin–orbit coupling, which is strong on Ru, and can change or remove the moments, and with them the order and any gap."]}, "run_times": {"this_property": ["r²SCAN single point with electric field gradients (16 atoms, 189 k-points, spin-polarised): 62 s on 16 vCPUs (AMD EPYC).", "r²SCAN single point (16 atoms, 189 k-points, spin-polarised): 1.9 min on 16 vCPUs (Intel Xeon).", "Together these used 47 vCPU-minutes."]}}